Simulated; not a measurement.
{"formula": "CoP2", "space_group": "P2_1/c", "property": "point defect", "of": {"defect": "S on P's site", "site": ["P", "4e", 0.3424, 0.6262, 0.1327]}, "method": {"name": "HSE06 supercell at one k-point, with the atoms held where r²SCAN left them after a search in PBEsol, and corrected for its size", "program": "VASP 6.6.1, with our DFT code for the band gap and the permittivities, and pydefect 0.10.1 for the correction"}, "notes": ["Charges from +1 to −1 were calculated, in a supercell of 72 atoms whose images lie 10.2 Å apart. There, at one mean-value k-point, away from Γ, VASP relaxed eleven defect structures with PBEsol, and then, with r²SCAN, the best at each charge that the defect held. A relaxation stops, often at its first step in the second functional, once it is predicted to gain under 4 meV more in the first or 8 meV in the second, and that gain is counted. One that runs out of steps may have up to 50 meV left. The size correction (after Kumagai and Oba) uses a static permittivity of 27 to 34 by axis. Of two sites it is on the one that is lowest at a charge of +1, by 0.02 eV in PBEsol. Its other charges were started only there, and on another site its levels may differ.", "Only the nearest neighbours are listed, so longer bonds may be left out.", "A shallow level's depth isn't the hybrid's own, since the model takes its mass and permittivity from the study in r²SCAN. HSE06 may make the gap of a non-magnetic compound of Co far too wide, as it does pyrite's by over 1 eV, so levels may lie nearer one edge or both than is given."], "caution": "Some of these results are doubtful; see the notes after them.", "values": {"host_band_gap_eV": 0.77, "stable_charges": [1, 0], "transition_levels": [{"charges": "+1/0", "above_valence_band_eV": 0.75, "below_conduction_band_eV": 0.02, "kind": "shallow donor"}]}, "structure": {"cell": {"a": 5.519, "b": 5.523, "c": 5.586, "beta": 114.34}, "sites": [["Co", "4e", 0.2279, 0.0019, 0.2123], ["P", "4e", 0.1607, 0.1279, 0.8187], ["P", "4e", 0.3424, 0.6262, 0.1327]], "relaxed_in": "r²SCAN", "starting_structure": "a measured one from the Crystallography Open Database"}, "ground_state": {"method": "r²SCAN", "program": "our DFT code", "energy_above_hull_meV_per_atom": 0, "magnetic_order": "none"}, "notes_on_the_results": {"notes": ["VASP then ran HSE06 on two of the defect's structures and on the perfect cell, with the atoms held. Those are the states that were stable in r²SCAN or might become so, and the hybrid hasn't tested any other charge. The valence-band top is the perfect cell's highest level, moved by r²SCAN's step from its k-point to the true top, and the gap of 0.8 eV is HSE06's by our DFT code.", "As the Fermi level rises through the gap, the defect's charge goes from +1 to 0. (+1/0) is shallow: no deeper state of its electron was found, and a hydrogen-like model with a calculated band mass of 1 free-electron masses binds it by roughly 0.017 eV. No negative state was found to be stable in the gap.", "Counting from the valence-band top, the study from r²SCAN's energies, in the same gap, has (+1/0) shallow, about 0.017 eV from the conduction-band bottom by a hydrogen-like model.", "At a charge of +1, it has 1 P at 2.23 Å and 3 Co at 2.26 Å, where P had 1 P at 2.22 Å and 3 Co at 2.27 Å.", "In HSE06 some of the charge is in a band at a charge of 0, so that state is left out.", "This method can miss carriers that trap themselves on low-spin Co in its oxides, so it may miss one on Co here, and a shallow level may in truth be deep. At a charge of −1 the extra electrons spread widely from each of the search's usual starting structures that settled in PBEsol, whose conduction band lies too low. So four distorted starting structures were relaxed again at a k-point where that band lies 0.16 eV higher. None gave a settled structure with those electrons localised in the gap. A DX centre isn't ruled out.", "These further numbers aren't settled. A state at a charge of 0 isn't counted, since some of the charge is in a band. If it is counted, then by HSE06's own states, at +1 and 0, (+1/0) lies 0.15 eV below the conduction-band bottom. The energy of so spread an electron depends on the cell. At its one k-point, the perfect crystal's lowest empty level lies 0.18 eV above the conduction-band bottom, and the electron gains up to 0.14 eV by exchange with itself.", "The remaining notes are on the crystal's structure and ground state.", "Learned potentials relaxed some other structures of this formula and put them higher, and DFT didn't calculate them, so one may still be lower.", "At its size, the gap in r²SCAN is typically 20 to 40% too narrow, by our tests, and can be under half the real one."], "on_the_method": {"known_error": "Twenty donors' levels were 0.13 eV from measured ones on average, but the eight deeper than 0.1 eV were 0.3 off and the worst 1.2."}}, "run_times": {"this_property": ["Our DFT code, r²SCAN single point (12 atoms, 60 k-points): 7 s on 4 vCPUs (AMD EPYC).", "Our DFT code, HSE06 single point with band energies (12 atoms, 90 k-points, bands at 9 k-points): 2.9 min on 16 vCPUs (AMD EPYC).", "Our DFT code, r²SCAN single point with band energies (12 atoms, 144 k-points, bands at 4 k-points): 14 s on 4 vCPUs (AMD EPYC).", "Our DFT code, r²SCAN DFPT Γ-point phonons, permittivity and Born charges with their ground state (12 atoms, 252 k-points, further k-points of its own for the field's response): 74 s on 16 vCPUs (AMD EPYC).", "pydefect, finite-size charge corrections, 11 runs: 2 to 3 s each on 4 vCPUs, summing to 23 s.", "Its runs, timed or not, include those on the perfect crystal, and the semilocal search for the defect's structures."]}}